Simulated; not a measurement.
{"formula": "KTlPaBr6", "space_group": "P-31c", "property": "band gap", "method": {"name": "HSE06, without phonons or spin–orbit coupling", "program": "dft", "known_error": "We have no test on such magnets, and in our tests on four magnetic dioxides of actinides HSE06 missed the measured gap by 0.3 eV on average."}, "notes": ["Spin–orbit coupling, which is left out, splits a partly filled f shell, and may change this gap markedly.", "The remaining notes are on the crystal's structure and ground state.", "Few compounds of Pa have been made, so a missing competing phase is likelier than usual.", "A partly filled 5f shell has several states in r²SCAN, and a calculation can end in one that is up to 0.1 eV per atom above the lowest, with another gap and another ranking of the magnetic orders.", "r²SCAN puts the filled 5f levels of protactinium too high and the empty ones too low, so the real gap may be much wider than r²SCAN's, as it was by 1.5 to 2 eV in our tests of three dioxides.", "r²SCAN+rVV10 can choose the wrong magnetic order, or give one to a crystal that really has none."], "caution": "The crystal's structure or ground state is in some doubt; see the notes after the results.", "structure": {"cell": {"a": 7.969, "c": 12.731}, "sites": [["K", "2c", "1/3", "2/3", 0.25], ["Tl", "2b", 0, 0, 0], ["Pa", "2d", "2/3", "1/3", 0.25], ["Br", "12i", 0.0423, 0.3803, 0.6238]], "relaxed_in": "r²SCAN+rVV10", "starting_structure": "a calculated one from the Alexandria database"}, "values": {"band_gap_eV": 3.32, "gap_type": "direct", "valence_top_at": "M", "conduction_bottom_at": "M", "least_direct_gap_eV": 3.32, "band_gap_with_spin_orbit_eV": null}, "ground_state": {"method": "r²SCAN+rVV10", "program": "dft", "energy_above_hull_meV_per_atom": 45, "band_gap_eV": 1.23, "band_gap_with_spin_orbit_eV": 0.94, "magnetic_order": "ferromagnetic", "kind_of_order_is_decided_in_this_method": false}, "notes_on_the_results": {"notes": ["Both edges belong to the majority spin.", "The valence bands are as high at Γ, to within 0.01 eV.", "HSE06 with spin–orbit coupling isn't set up here for magnets. The change that the coupling makes in r²SCAN+rVV10 would leave a gap of 3.03 eV, but what it does to this partly filled shell there needn't hold in HSE06.", "The remaining notes are on the crystal's structure and ground state.", "The ground state's moments on protactinium are the spins alone, without the orbital moments that spin–orbit coupling brings. The real moments on protactinium, and their order, may be quite different, or they may vanish.", "The magnetic order is undecided, since the lowest states are too close to rank with confidence. The spins lie 7.9 Å or more apart and hardly couple, so they would be paramagnetic at all but the lowest temperatures."]}, "run_times": {"this_property": ["HSE06 single point with band energies (18 atoms, 12 k-points, bands at 3 k-points, spin-polarised): 11 min on 16 vCPUs (Intel Xeon).", "HSE06 single point with band energies (18 atoms, 12 k-points, bands at 3 k-points, spin-polarised): 3.8 min on 32 vCPUs (Intel Xeon).", "PBEsol+U single point, 2 runs (18 atoms, 2×2×2 k-mesh, spin-polarised): 22 to 26 s each on 4 vCPUs (Intel Xeon).", "PBEsol+U search for the lowest filling of the orbitals (18 atoms, 2×2×2 k-mesh, spin-polarised, light settings): 19 s on 4 vCPUs (Intel Xeon).", "Together these used 4.9 vCPU-hours."]}}